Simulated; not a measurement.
{"series": "ZnO with 8 Li on cation sites and 8 X on cation sites, in a cell of 48 formula units, stress-free", "what_changes": "the element X", "about": "These values are gathered from the members' own records, and the series may have further members that aren't given here. A pair of members is compared in the methods that have both. The methods disagree on it if two put it in opposite orders, each by more than any stated margin, and it's otherwise too close to tell if one is within that margin. Signs are counted likewise. A percentage is null where the mean size is within the margin. Agreement between methods doesn't show that they're right.", "quantities": [{"quantity": "the rock salt phase's energy over the wurtzite phase's, in meV per formula unit", "methods_and_checks": ["DFT, from structures that the learned potential PET-MAD proposed. Each semilocal functional has its own relaxations, and any other method is a single point on those of r²SCAN+rVV10. Rock salt's cations are always quasi-random. The nearest checks against measurements follow, for r²SCAN+rVV10. The dopant's share past which rock salt is lower than wurtzite, against where it first appears in films: 33% off on 4 values (mark 25%). This missed our marks. It's 49% against 35 to 40% in AlScN, 37% against 58% in ZnMgO, and 19% against 30% in AlCrN."], "members": [{"member": "B", "note": "No value, as the rock salt phase distorted past our own limit of 0.40 Å rms."}, {"member": "Al", "r²SCAN+rVV10": 29.9, "r²SCAN": 76.1, "PBEsol": 70.2, "LDA": 48.2, "HSE06": 116.2}, {"member": "Ga", "r²SCAN+rVV10": 42.6, "r²SCAN": 91.3, "PBEsol": 100.1, "LDA": 80.6, "HSE06": 142.7}, {"member": "In", "r²SCAN+rVV10": -12.6, "r²SCAN": 34.9, "PBEsol": 55.7, "LDA": 38.3, "HSE06": 86.6}, {"member": "Sc", "r²SCAN+rVV10": -56.3, "r²SCAN": -10.8, "PBEsol": 3.8, "LDA": -20.0, "HSE06": 31.8}, {"member": "Y", "r²SCAN+rVV10": -0.2, "r²SCAN": 42.3, "PBEsol": 46.9, "LDA": 31.2, "HSE06": 82.4}], "agreement": {"margin": 2.0, "all methods": {"on_each_member's_sign": {"agree": 2, "disagree": 2, "too_close_to_tell": 1}, "on_each_pair's_order": {"agree": 9, "disagree": 1}}, "r²SCAN against r²SCAN+rVV10": {"on_each_member's_sign": {"agree": 3, "disagree": 1, "too_close_to_tell": 1}, "on_each_pair's_order": {"agree": 10, "disagree": 0}, "mean_difference": 46.1, "mean_absolute_difference_as_percent_of_the_mean_size": 162.7, "mean_absolute_difference_in_changes_between_members_as_percent_of_their_mean_size": 6.0}, "PBEsol against r²SCAN+rVV10": {"on_each_member's_sign": {"agree": 2, "disagree": 2, "too_close_to_tell": 1}, "on_each_pair's_order": {"agree": 9, "disagree": 1}, "mean_difference": 54.7, "mean_absolute_difference_as_percent_of_the_mean_size": 193.0, "mean_absolute_difference_in_changes_between_members_as_percent_of_their_mean_size": 28.7}, "LDA against r²SCAN+rVV10": {"on_each_member's_sign": {"agree": 3, "disagree": 1, "too_close_to_tell": 1}, "on_each_pair's_order": {"agree": 9, "disagree": 1}, "mean_difference": 35.0, "mean_absolute_difference_as_percent_of_the_mean_size": 123.5, "mean_absolute_difference_in_changes_between_members_as_percent_of_their_mean_size": 29.9}, "HSE06 against r²SCAN+rVV10": {"on_each_member's_sign": {"agree": 2, "disagree": 2, "too_close_to_tell": 1}, "on_each_pair's_order": {"agree": 9, "disagree": 1}, "mean_difference": 91.3, "mean_absolute_difference_as_percent_of_the_mean_size": 322.2, "mean_absolute_difference_in_changes_between_members_as_percent_of_their_mean_size": 19.9}}}, {"quantity": "the wurtzite phase's gap, in eV", "methods_and_checks": ["DFT, from structures that the learned potential PET-MAD proposed. Each semilocal functional has its own relaxations, and any other method is a single point on those of r²SCAN+rVV10. The gap counts a defect's level. The nearest checks against measurements follow. The HSE06 gap, against AlScN, AlBN, AlYN and ZnMgO films: 12% off on 13 values (mark 10%); the changes are 39% off; 7 of 8 go the right way. This missed our marks."], "members": [{"member": "B", "r²SCAN+rVV10": 1.73, "r²SCAN": 1.76, "PBEsol": 1.26, "LDA": 1.35, "HSE06": 3.02}, {"member": "Al", "r²SCAN+rVV10": 1.42, "r²SCAN": 1.45, "PBEsol": 0.94, "LDA": 1.02, "HSE06": 2.64}, {"member": "Ga", "r²SCAN+rVV10": 1.04, "r²SCAN": 1.08, "PBEsol": 0.6, "LDA": 0.66, "HSE06": 2.24}, {"member": "In", "r²SCAN+rVV10": 0.74, "r²SCAN": 0.76, "PBEsol": 0.34, "LDA": 0.38, "HSE06": 1.86}, {"member": "Sc", "r²SCAN+rVV10": 1.81, "r²SCAN": 1.84, "PBEsol": 1.36, "LDA": 1.45, "HSE06": 3.02}, {"member": "Y", "r²SCAN+rVV10": 1.92, "r²SCAN": 1.95, "PBEsol": 1.45, "LDA": 1.54, "HSE06": 3.14}], "agreement": {"margin": 0.03, "all methods": {"on_each_member's_sign": {"agree": 6, "disagree": 0}, "on_each_pair's_order": {"agree": 14, "disagree": 0, "too_close_to_tell": 1}}, "r²SCAN against r²SCAN+rVV10": {"on_each_member's_sign": {"agree": 6, "disagree": 0}, "on_each_pair's_order": {"agree": 15, "disagree": 0}, "mean_difference": 0.03, "mean_absolute_difference_as_percent_of_the_mean_size": 2.1, "mean_absolute_difference_in_changes_between_members_as_percent_of_their_mean_size": 1.2}, "PBEsol against r²SCAN+rVV10": {"on_each_member's_sign": {"agree": 6, "disagree": 0}, "on_each_pair's_order": {"agree": 15, "disagree": 0}, "mean_difference": -0.452, "mean_absolute_difference_as_percent_of_the_mean_size": 31.3, "mean_absolute_difference_in_changes_between_members_as_percent_of_their_mean_size": 6.0}, "LDA against r²SCAN+rVV10": {"on_each_member's_sign": {"agree": 6, "disagree": 0}, "on_each_pair's_order": {"agree": 15, "disagree": 0}, "mean_difference": -0.377, "mean_absolute_difference_as_percent_of_the_mean_size": 26.1, "mean_absolute_difference_in_changes_between_members_as_percent_of_their_mean_size": 3.1}, "HSE06 against r²SCAN+rVV10": {"on_each_member's_sign": {"agree": 6, "disagree": 0}, "on_each_pair's_order": {"agree": 14, "disagree": 0, "too_close_to_tell": 1}, "mean_difference": 1.21, "mean_absolute_difference_as_percent_of_the_mean_size": 83.8, "mean_absolute_difference_in_changes_between_members_as_percent_of_their_mean_size": 10.8}}}, {"quantity": "the barrier to uniform reversal by the layered hexagonal structure, in meV per formula unit", "methods_and_checks": ["DFT, from structures that the learned potential PET-MAD proposed. Each semilocal functional has its own relaxations, and any other method is a single point on those of r²SCAN+rVV10. A barrier is its top over the starting state, so it leaves out the larger climb from any lower structure on the way. Barriers have no measured values. The nearest checks against measurements follow, for r²SCAN+rVV10. The steepest slope of a uniform reversal's energy against its polarisation, in stress-free cells, against alloy films' coercive fields: 4.0 times as large on 9 values (mark 50%). This missed our marks. In clamped AlScN it's 6 times. Films switch by nuclei and moving walls. That slope's relative changes, against those of coercive fields: the changes are 39% off; 12 of 14 go the right way. This met our marks."], "members": [{"member": "B", "r²SCAN+rVV10": 156.2, "r²SCAN": 166.0, "PBEsol": 153.7, "LDA": 154.9, "HSE06": 173.9}, {"member": "Al", "r²SCAN+rVV10": 70.3, "r²SCAN": 78.7, "PBEsol": 73.2, "LDA": 69.5, "HSE06": 84.4}, {"member": "Ga", "r²SCAN+rVV10": 72.8, "r²SCAN": 82.3, "PBEsol": 82.2, "LDA": 79.8, "HSE06": 92.2}, {"member": "In", "r²SCAN+rVV10": 44.2, "r²SCAN": 51.9, "PBEsol": 56.4, "LDA": 55.9, "HSE06": 60.7}, {"member": "Sc", "r²SCAN+rVV10": 22.1, "r²SCAN": 28.5, "PBEsol": 30.6, "LDA": 28.3, "HSE06": 33.1}, {"member": "Y", "note": "No value, as the reversed state had 3 of its 24 columns turn back."}], "agreement": {"margin": 2.0, "all methods": {"on_each_member's_sign": {"agree": 5, "disagree": 0}, "on_each_pair's_order": {"agree": 10, "disagree": 0}}, "r²SCAN against r²SCAN+rVV10": {"on_each_member's_sign": {"agree": 5, "disagree": 0}, "on_each_pair's_order": {"agree": 10, "disagree": 0}, "mean_difference": 8.36, "mean_absolute_difference_as_percent_of_the_mean_size": 11.4, "mean_absolute_difference_in_changes_between_members_as_percent_of_their_mean_size": 2.9}, "PBEsol against r²SCAN+rVV10": {"on_each_member's_sign": {"agree": 5, "disagree": 0}, "on_each_pair's_order": {"agree": 10, "disagree": 0}, "mean_difference": 6.1, "mean_absolute_difference_as_percent_of_the_mean_size": 9.7, "mean_absolute_difference_in_changes_between_members_as_percent_of_their_mean_size": 12.1}, "LDA against r²SCAN+rVV10": {"on_each_member's_sign": {"agree": 5, "disagree": 0}, "on_each_pair's_order": {"agree": 10, "disagree": 0}, "mean_difference": 4.56, "mean_absolute_difference_as_percent_of_the_mean_size": 7.4, "mean_absolute_difference_in_changes_between_members_as_percent_of_their_mean_size": 11.4}, "HSE06 against r²SCAN+rVV10": {"on_each_member's_sign": {"agree": 5, "disagree": 0}, "on_each_pair's_order": {"agree": 10, "disagree": 0}, "mean_difference": 15.7, "mean_absolute_difference_as_percent_of_the_mean_size": 21.5, "mean_absolute_difference_in_changes_between_members_as_percent_of_their_mean_size": 6.9}}}, {"quantity": "the barrier on the lowest free path found, in meV per formula unit", "methods_and_checks": ["DFT, from structures that the learned potential PET-MAD proposed. Each semilocal functional has its own relaxations, and any other method is a single point on those of r²SCAN+rVV10. A barrier is its top over the starting state, so it leaves out the larger climb from any lower structure on the way. On a free path the rows of atoms needn't reverse in step, so its barrier depends on the cell's size. The main method is r²SCAN+rVV10. The other methods have only the saddle that is highest in the main one. Barriers have no measured values. The nearest checks against measurements follow, for r²SCAN+rVV10. The steepest slope of a uniform reversal's energy against its polarisation, in stress-free cells, against alloy films' coercive fields: 4.0 times as large on 9 values (mark 50%). This missed our marks. In clamped AlScN it's 6 times. Films switch by nuclei and moving walls. That slope's relative changes, against those of coercive fields: the changes are 39% off; 12 of 14 go the right way. This met our marks."], "members": [{"member": "B", "r²SCAN+rVV10": 67.2, "r²SCAN": 63.6, "PBEsol": 61.1, "LDA": 69.9, "HSE06": 59.7}, {"member": "Al", "r²SCAN+rVV10": 46.2, "r²SCAN": 42.9, "PBEsol": 41.6, "LDA": 46.1, "HSE06": 38.3}, {"member": "Ga", "r²SCAN+rVV10": 53.6, "r²SCAN": 48.8, "PBEsol": 47.5, "LDA": 54.3, "HSE06": 42.8}, {"member": "In", "r²SCAN+rVV10": 35.2, "r²SCAN": 33.4, "PBEsol": 33.5, "LDA": 36.8, "HSE06": 32.5}, {"member": "Sc", "r²SCAN+rVV10": 18.5, "r²SCAN": 24.9, "PBEsol": 27.1, "LDA": 24.7, "HSE06": 30.0}, {"member": "Y", "note": "No value, for a reason that its own record gives."}], "agreement": {"margin": 2.0, "all methods": {"on_each_member's_sign": {"agree": 5, "disagree": 0}, "on_each_pair's_order": {"agree": 10, "disagree": 0}}, "r²SCAN against r²SCAN+rVV10": {"on_each_member's_sign": {"agree": 5, "disagree": 0}, "on_each_pair's_order": {"agree": 10, "disagree": 0}, "mean_difference": -1.42, "mean_absolute_difference_as_percent_of_the_mean_size": 9.0, "mean_absolute_difference_in_changes_between_members_as_percent_of_their_mean_size": 20.9}, "PBEsol against r²SCAN+rVV10": {"on_each_member's_sign": {"agree": 5, "disagree": 0}, "on_each_pair's_order": {"agree": 10, "disagree": 0}, "mean_difference": -1.98, "mean_absolute_difference_as_percent_of_the_mean_size": 12.3, "mean_absolute_difference_in_changes_between_members_as_percent_of_their_mean_size": 29.2}, "LDA against r²SCAN+rVV10": {"on_each_member's_sign": {"agree": 5, "disagree": 0}, "on_each_pair's_order": {"agree": 10, "disagree": 0}, "mean_difference": 2.22, "mean_absolute_difference_as_percent_of_the_mean_size": 5.1, "mean_absolute_difference_in_changes_between_members_as_percent_of_their_mean_size": 12.6}, "HSE06 against r²SCAN+rVV10": {"on_each_member's_sign": {"agree": 5, "disagree": 0}, "on_each_pair's_order": {"agree": 10, "disagree": 0}, "mean_difference": -3.48, "mean_absolute_difference_as_percent_of_the_mean_size": 18.3, "mean_absolute_difference_in_changes_between_members_as_percent_of_their_mean_size": 43.0}}}, {"quantity": "the polarisation that reverses by the layered hexagonal structure, in μC/cm²", "methods_and_checks": ["DFT, from structures that the learned potential PET-MAD proposed. Each semilocal functional has its own relaxations, and any other method is a single point on those of r²SCAN+rVV10. The nearest checks against measurements follow, for r²SCAN+rVV10. The polarisation, against the remanent one of AlScN, AlBN, AlYN, AlGdN, GaScN and ZnMgO films: 7% off on 15 values (mark 10%); the changes are 37% off; 6 of 6 go the right way. This met our marks."], "members": [{"member": "B", "r²SCAN+rVV10": 89.8, "r²SCAN": 89.1, "PBEsol": 90.0, "LDA": 91.4}, {"member": "Al", "r²SCAN+rVV10": 86.9, "r²SCAN": 86.4, "PBEsol": 86.9, "LDA": 89.4}, {"member": "Ga", "r²SCAN+rVV10": 86.3, "r²SCAN": 85.7, "PBEsol": 86.3, "LDA": 88.9}, {"member": "In", "r²SCAN+rVV10": 75.7, "r²SCAN": 76.2, "PBEsol": 77.9, "LDA": 79.4}, {"member": "Sc", "r²SCAN+rVV10": 65.3, "r²SCAN": 67.0, "PBEsol": 68.6, "LDA": 68.6}, {"member": "Y", "note": "No value, as the reversed state had 3 of its 24 columns turn back."}], "agreement": {"margin": 0.3, "all methods": {"on_each_member's_sign": {"agree": 5, "disagree": 0}, "on_each_pair's_order": {"agree": 10, "disagree": 0}}, "r²SCAN against r²SCAN+rVV10": {"on_each_member's_sign": {"agree": 5, "disagree": 0}, "on_each_pair's_order": {"agree": 10, "disagree": 0}, "mean_difference": 0.08, "mean_absolute_difference_as_percent_of_the_mean_size": 1.0, "mean_absolute_difference_in_changes_between_members_as_percent_of_their_mean_size": 9.8}, "PBEsol against r²SCAN+rVV10": {"on_each_member's_sign": {"agree": 5, "disagree": 0}, "on_each_pair's_order": {"agree": 10, "disagree": 0}, "mean_difference": 1.14, "mean_absolute_difference_as_percent_of_the_mean_size": 1.4, "mean_absolute_difference_in_changes_between_members_as_percent_of_their_mean_size": 14.6}, "LDA against r²SCAN+rVV10": {"on_each_member's_sign": {"agree": 5, "disagree": 0}, "on_each_pair's_order": {"agree": 10, "disagree": 0}, "mean_difference": 2.74, "mean_absolute_difference_as_percent_of_the_mean_size": 3.4, "mean_absolute_difference_in_changes_between_members_as_percent_of_their_mean_size": 8.3}}}]}